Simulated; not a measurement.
{"formula": "ZrTiCSb", "space_group": "P-6m2", "property": "Bader charges", "method": {"name": "r²SCAN, with Bader's analysis of the density", "program": "our DFT code", "known_error": "In our tests on over 100 crystals, our DFT code's and VASP's mean charges of an element differed by 0.01 e in the median, and by about 0.3 e at most, in perchlorates, where our DFT code's match a calculation with all the electrons."}, "notes": ["Sites are numbered by element in the order of the structure's list, and are given only where an element's atoms differ by 0.05 e or more.", "A Bader charge is not an oxidation state: in a salt it's usually smaller, and in an alloy it also counts how the atoms share the space.", "Our own script averages the atoms' charges, and gives any maximum of the density on a bond between two like atoms of a non-metal or metalloid to those atoms.", "Electrons between the atoms, as in an electride, count as an atom's unless the density has a maximum there.", "The values leave out spin–orbit coupling."], "values": {"mean_charges_e": {"Zr": 1.6, "Ti": 1.53, "C": -2.14, "Sb": -0.99}, "charges_of_unlike_sites_e": {"Sb1": -0.96, "Sb2": -1.02}, "mean_basin_volumes_Å3": {"Zr": 13.7, "Ti": 9.9, "C": 14.8, "Sb": 27.4}}, "structure": {"cell": {"a": 3.351, "c": 13.539}, "sites": [["Zr", "2g", 0, 0, 0.3278], ["Ti", "2h", "1/3", "2/3", 0.1571], ["C", "2i", "2/3", "1/3", 0.2344], ["Sb", "1a", 0, 0, 0], ["Sb", "1d", "1/3", "2/3", 0.5]], "relaxed_in": "r²SCAN", "starting_structure": "a calculated one from the Open Quantum Materials Database"}, "ground_state": {"method": "r²SCAN", "program": "our DFT code", "energy_above_hull_meV_per_atom": 85, "magnetic_order": "none"}, "run_times": {"this_property": ["Our DFT code, r²SCAN single point with Bader charges (8 atoms, 900 k-points): 40 s on 4 vCPUs (Intel Xeon)."]}}